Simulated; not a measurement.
{"formula": "AgCuS", "space_group": "Pnma", "property": "Seebeck coefficient against doping and temperature", "of": {"carriers": "holes"}, "method": {"name": "Boltzmann equation at a constant relaxation time, on r²SCAN's bands with spin–orbit coupling", "program": "The DFT code and BoltzTraP2 26.3.1", "known_error": "In our tests on 18 doped crystals with gaps under 1 eV in r²SCAN, it missed 76 measured coefficients by 24 μV/K in the median, and nine in ten by under 100. Our checks add no k-points between the lines that a note describes, so a value can occasionally be off by several times what they show, above all where many bands cross near an edge, as in a supercell."}, "notes": ["Each mass is that of one parabolic band with as many holes and the same conductivity or Seebeck coefficient. Those are of the holes alone, and count the undoped crystal's own among them.", "The values without an axis are for grains of all orientations side by side.", "While one sign of carrier conducts, the coefficient depends on how the relaxation time changes with energy, and not on its length. The second set of values has scattering in proportion to the density of states, which in doped crystals missed measurements by more, nearly always falling short, and sometimes had the wrong sign.", "Doping only moves the Fermi level in the static crystal's bands, which is crude at 10²¹ per cm³. Phonon drag and polarons are left out, and whether the crystal can be so doped or so heated isn't calculated.", "The remaining notes are on the crystal's structure and ground state.", "A measured crystal that otherwise matches it is reported with a distortion to a lower symmetry, which the calculated one lacks.", "r²SCAN puts Cu's and Ag's filled d levels too high, so such a compound's gap is typically 0.6 to 1.1 eV too narrow, and can close."], "caution": "Some of these results are doubtful; see the notes after them.", "structure": {"cell": {"a": 8.156, "b": 3.98, "c": 6.577}, "sites": [["Ag", "4c", 0.0127, 0.25, 0.1787], ["Cu", "4c", 0.24, 0.25, 0.8015], ["S", "4c", 0.2268, 0.25, 0.4519]], "relaxed_in": "r²SCAN", "starting_structure": "a measured one from the Crystallography Open Database"}, "values": {"net_doping_per_cm3": [1e+18, 1e+19, 1e+20, 1e+21], "seebeck_coefficient_microvolt_per_K": {"300 K": [512, 317, 148, 65], "600 K": [561, 441, 256, 116], "900 K": [-12, 342, 320, 154]}, "seebeck_coefficient_with_scattering_by_density_of_states_microvolt_per_K": {"300 K": [447, 251, 79, 39], "600 K": [495, 353, 169, 72], "900 K": [48, 303, 236, 105]}, "seebeck_coefficient_by_axis_microvolt_per_K": {"a": {"300 K": [498, 302, 129, 81], "600 K": [42, 421, 249, 123], "900 K": [-523, -276, 292, 151]}, "b": {"300 K": [505, 309, 137, 56], "600 K": [582, 424, 238, 105], "900 K": [136, 388, 304, 144]}, "c": {"300 K": [544, 350, 185, 75], "600 K": [611, 485, 296, 130], "900 K": [112, 414, 351, 168]}}, "conductivity_over_relaxation_time_1e18_per_ohm_m_s": {"300 K": [0.039, 0.39, 3.5, 26], "600 K": [0.035, 0.31, 3.0, 26], "900 K": [0.26, 0.37, 2.8, 26]}, "conductivity_over_relaxation_time_by_axis_1e18_per_ohm_m_s": {"a": {"300 K": [0.0047, 0.046, 0.38, 2.5], "600 K": [0.0056, 0.033, 0.31, 2.6], "900 K": [0.16, 0.093, 0.29, 2.6]}, "b": {"300 K": [0.089, 0.88, 7.5, 44], "600 K": [0.069, 0.64, 5.9, 44], "900 K": [0.37, 0.65, 5.1, 43]}, "c": {"300 K": [0.025, 0.25, 2.5, 31], "600 K": [0.03, 0.27, 2.8, 31], "900 K": [0.23, 0.37, 3.0, 32]}}, "undoped_seebeck_coefficient_microvolt_per_K": {"300 K": 259, "600 K": -34, "900 K": -76}, "undoped_seebeck_coefficient_with_scattering_by_density_of_states_microvolt_per_K": {"300 K": 388, "600 K": 59, "900 K": -5}, "undoped_seebeck_coefficient_by_axis_microvolt_per_K": {"a": {"300 K": -1023, "600 K": -686, "900 K": -532}, "b": {"300 K": 799, "600 K": 237, "900 K": 77}, "c": {"300 K": 90, "600 K": 35, "900 K": 48}}, "undoped_conductivity_over_relaxation_time_1e18_per_ohm_m_s": {"300 K": 8.2e-06, "600 K": 0.015, "900 K": 0.26}, "undoped_conductivity_over_relaxation_time_by_axis_1e18_per_ohm_m_s": {"a": {"300 K": 5.1e-06, "600 K": 0.01, "900 K": 0.18}, "b": {"300 K": 1.4e-05, "600 K": 0.022, "900 K": 0.36}, "c": {"300 K": 5.8e-06, "600 K": 0.012, "900 K": 0.22}}, "undoped_carriers_of_each_sign_per_cm3": {"300 K": 130000000000000.0, "600 K": 2.3e+17, "900 K": 4.1e+18}, "fermi_level_below_the_valence_band_top_eV": {"300 K": [-0.09, -0.03, 0.05, 0.21], "600 K": [-0.24, -0.13, 0.0, 0.19], "900 K": [-0.31, -0.24, -0.07, 0.17]}, "conductivity_mass_in_electron_masses": {"300 K": [0.71, 0.72, 0.81, 1.1], "600 K": [0.89, 0.9, 0.94, 1.1], "900 K": [0.99, 0.99, 1.0, 1.1]}, "seebeck_mass_in_electron_masses": {"300 K": [1.2, 1.2, 1.3, 2.2], "600 K": [1.5, 1.6, 1.7, 2.2], "900 K": [1.8, 1.8, 1.9, 2.1]}, "highest_power_factor_over_relaxation_time_1e10_W_per_m_K2_s": {"300 K": 11, "600 K": 35, "900 K": 61}, "doping_at_that_power_factor_per_cm3": {"300 K": 1e+21, "600 K": 1e+21, "900 K": 1e+21}, "seebeck_coefficient_at_that_power_factor_microvolt_per_K": {"300 K": 66, "600 K": 116, "900 K": 154}, "with_a_coefficient_of_at_least_100_microvolt_per_K": {"highest_power_factor_over_relaxation_time_1e10_W_per_m_K2_s": {"300 K": 8.9}, "doping_at_that_power_factor_per_cm3": {"300 K": 3e+20}, "seebeck_coefficient_at_that_power_factor_microvolt_per_K": {"300 K": 101}}, "gap_of_these_bands_eV": 0.65}, "ground_state": {"method": "r²SCAN", "program": "dft", "energy_above_hull_meV_per_atom": 17, "magnetic_order": "none"}, "notes_on_the_results": {"notes": ["The undoped crystal's own electrons and holes change the coefficient by 10 μV/K or more up to 10¹⁸ per cm³ at 600 K and up to 10¹⁹ at 900 K, and the second set's often at heavier doping and lower temperature too. Those values, of which some even have their sign reversed, hang on the gap, and on giving electrons and holes the same relaxation time. r²SCAN usually makes a gap too narrow.", "The bands have a gap of 0.65 eV, against a gap of 0.65 eV without spin–orbit coupling.", "Within 0.3 eV of their top, the valence bands have maxima at Γ (one valley), at the zone-boundary point k = (0.5, 0, 0) (one valley, 0.09 eV lower) and at the zone-boundary point k = (0.5, 0, 0) (one valley, shared by 2 bands, 0.18 eV lower). Here k is in the reciprocal axes of the conventional cell. Valleys with a barrier of under 15 meV between them count as one. Where two bands cross, the interpolation can make the crossing look like a valley.", "The sums count the calculated bands' states within 1.2 eV of the band edges, with BoltzTraP2's limit on the Fermi function's argument (fd._FD_XMAX) set to 60. For the second set, our script finds the mean squared velocity at each energy in bins of 0.005 meV, on up to eight randomly shifted k-meshes.", "BoltzTraP2 interpolated the bands from 744 k-points that symmetry leaves distinct, and misses further points near the edges by about 1 meV. The crystal's lattice planes lie up to 8.2 Å apart, so each k-point near a band edge was put on a line of 16 across the zone, at right angles to those planes. As a check, the sums were repeated with lines of half as many, and with a Fourier series that is smoother from one line to the next, each time with other random shifts. That changes the given tables of Seebeck coefficients and conductivities by 5% or less, with a coefficient's size taken as at least 86 μV/K and at most 500.", "The undoped values hang on the gap, and the coefficient above all on the assumption that electrons and holes have the same relaxation time. At 600 K the two sets disagree even in its sign, so the bands alone don't settle it. At 300 K they hold only for a perfect crystal, since a real one's defects can outnumber so few carriers.", "The highest power factor is sought among the dopings of 10¹⁷ to 10²¹ per cm³ that give the coefficient the carriers' own sign, and leave the Fermi level within 0.5 eV of the gap. At 600 and 900 K it is still rising at one of those limits. At 300 K its coefficient is under 100 μV/K in size, so the carriers' own conduction of heat would leave a poor thermoelectric.", "The remaining notes are on the crystal's structure and ground state.", "The crystal's relaxation began in space group Pmc2_1 with 12 atoms in the primitive cell, and ended within 0.03 Å of the higher symmetry of space group Pnma."]}, "run_times": {"this_property": ["r²SCAN+SOC single point with band energies, 3 runs (12 atoms, 90 k-points): from 32 s (bands at 45 k-points) to 71 s (bands at 157 k-points) on 16 vCPUs (AMD EPYC), summing to 2.6 min.", "r²SCAN+SOC single point with band energies, 3 runs (12 atoms, 90 k-points): from 2.1 min (bands at 154 k-points) to 3.6 min (bands at 153 k-points) on 16 vCPUs (Intel Xeon), summing to 8.5 min.", "BoltzTraP2, band interpolation and Boltzmann transport, 3 runs (12 atoms, 10 bands): from 13 s (565 irreducible k-points) to 19 s (744 irreducible k-points) on 4 vCPUs (AMD EPYC), summing to 48 s.", "BoltzTraP2, band interpolation and search for valleys (12 atoms, 10 bands, 289 irreducible k-points): 3 s on 4 vCPUs (AMD EPYC).", "Together these used 3.0 vCPU-hours."]}}